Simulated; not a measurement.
{"formula": "SnB4O7", "space_group": "Pmn2_1", "property": "point defect", "of": {"defect": "interstitial H"}, "method": {"name": "r²SCAN supercell at one k-point, searched from several starting structures in PBEsol, corrected for its size, and set against HSE06's band edges", "program": "VASP 6.6.1, with our DFT code for the band edges and the permittivity, and pydefect 0.10.1 for the correction", "known_error": "Hydrogen's levels were 0.07 eV from measured ones on average in eight semiconductors, though in wide gaps it came out deep where a shallow state is also seen; formation energies were 0.5 eV off for Schottky and Frenkel pairs, nearly all in halides, and a like calculation of neutral oxygen vacancies was 0.8 eV off."}, "notes": ["Charges from +1 to −1 were calculated, in a supercell of 120 atoms whose images lie 9.6 Å apart. There, at one mean-value k-point, away from Γ, VASP relaxed twelve defect structures with PBEsol, and then, with r²SCAN, the best at each charge that the defect held. A relaxation stops, often at its first step in the second functional, once it is predicted to gain under 4 meV more in the first or 8 meV in the second, and that gain is counted. One that runs out of steps may have up to 50 meV left. The size correction (after Kumagai and Oba) uses a static permittivity of 13 to 27 by axis.", "Only its likeliest places were calculated, so a lower one may have been missed. Only the nearest neighbours are listed, so longer bonds may be left out. HSE06 often makes so wide a gap too narrow, by a few tenths of an eV or, in the widest, by over 2 eV, so levels may lie further from one edge or both than is given, and one just inside the true gap may be missed. The edges' error also passes into the formation energies of charged states, and of those with a shallow or localised carrier.", "The remaining notes are on the crystal's structure and ground state.", "The measured crystal that matches it was made under high pressure, and may be only metastable at normal pressure.", "The gap in r²SCAN is typically 20 to 30% too narrow, by our tests."], "values": {"host_band_gap_eV": 4.79, "stable_charges": [1, -1], "transition_levels": [{"charges": "+1/-1", "above_valence_band_eV": 3.29, "below_conduction_band_eV": 1.5}], "formation_energy_with_fermi_level_at_valence_band_top_eV": {"+1": -0.77, "-1": 5.81}, "formation_energy_with_fermi_level_in_mid_gap_eV": 1.63, "growth_for_these_energies": {"favours_the_defect": "most", "chemical_potentials_from_elements_at_0_K_eV": {"H": -0.71}, "in_equilibrium_with": ["H₂ gas at 1000 K and 1 bar"]}}, "structure": {"cell": {"a": 10.872, "b": 4.451, "c": 4.237}, "sites": [["Sn", "2a", 0, 0.1705, 0], ["B", "4b", 0.1227, 0.6721, 0.445], ["B", "4b", 0.2489, 0.8238, 0.9143], ["O", "2a", 0, 0.768, 0.3361], ["O", "4b", 0.1382, 0.7273, 0.7744], ["O", "4b", 0.143, 0.3591, 0.3645], ["O", "4b", 0.2189, 0.8713, 0.2684]], "relaxed_in": "r²SCAN", "starting_structure": "a measured one from the Crystallography Open Database"}, "ground_state": {"method": "r²SCAN", "program": "our DFT code", "energy_above_hull_meV_per_atom": 0, "magnetic_order": "none"}, "notes_on_the_results": {"notes": ["Aligned by the mean electrostatic potential, HSE06's valence-band top lies 0.54 eV below r²SCAN's, and its conduction-band bottom 0.20 eV above r²SCAN's, whose gap is 4.05 eV with the supercell's settings. These values leave out spin–orbit coupling, which narrows the ground state's gap by 0.05 eV. Unless it is said below, a deep level stays put while those edges move, so its depth changes by that edge's shift.", "The level (+1/−1) takes more than one electron at once (negative U), and there the charge 0 lies 0.50 eV higher with its electron self-trapped (and its self-interaction taken out).", "At a charge of +1, it has 1 O at 1.00 Å, and one Sn atom has moved 0.7 Å away from it. At a charge of −1, it has 2 Sn at 1.84 to 1.98 Å and 3 O at 2.17 to 2.20 Å.", "The following capture's numbers are only for information, and aren't settled, since one of its two states is never stable. At a charge of 0 the defect can capture a hole from the valence-band top, which frees 3.79 eV. The atoms then move, by 4.5 amu^½ Å in mass-weighted distance, and give 2.46 eV to phonons, so the emission peaks at 1.33 eV. Of that relaxation, 0.43 eV is the correction for the cell's size, mostly for the ions' polarisation beyond it. The motion and its forces are only those within the cell. By the forces that set off that motion, the phonons' mean energy is 152 meV, and so the Huang–Rhys factor is 16. That makes the band 1.44 eV wide at half its height in the cold, and 1.44 eV at 300 K. The two states' parabolas cross 0.18 eV up, which is the classical barrier to capture without light. Any error in HSE06's gap passes into these energies. This capture is at the level (+1/0), 3.79 eV above the valence-band top and 1.00 eV below the conduction-band bottom. That isn't among the levels above, since the state at a charge of 0 misses being stable by 0.50 eV where it comes nearest. In that state the electron traps itself. 48% of its orbital is on one Sn, with 16% on one O and 13% on one H nearby. The Sn's 5 bonds to O, of 2.32 to 2.45 Å, lengthen by between 0.04 and 0.26 Å. The Sn moves 0.24 Å relative to those neighbours. Another bond of 1.00 Å, between one H and one O, lengthens by 0.22 Å. Farther out, one H at 2.65 Å moves most, by 0.85 Å inwards.", "With the Fermi level at the valence-band top, the formation energy is 3.02 eV at a charge of 0. By these runs that charge is never stable.", "H₂ is taken as no richer than at 1000 K and 1 bar, and all else is at 0 K. Steam and hydrogen's other gaseous compounds are counted only as solids at 0 K, so in a crystal that hydrogen reduces easily the true formation energy is higher. With the Fermi level less than 0.77 eV above the valence-band top its energy is below zero, so it would form until it had pushed the Fermi level back."]}, "run_times": {"this_property": ["Our DFT code, r²SCAN single point (24 atoms, 60 k-points): 15 s on 4 vCPUs (AMD EPYC).", "Our DFT code, HSE06 single point with band energies (24 atoms, 36 k-points, bands at 1 k-point): 51 s on 16 vCPUs (AMD EPYC).", "Our DFT code, r²SCAN single point with band energies (24 atoms, 147 k-points, bands at 4 k-points): 25 s on 4 vCPUs (AMD EPYC).", "Our DFT code, r²SCAN DFPT Γ-point phonons, permittivity and Born charges with their ground state (24 atoms, 60 k-points, further k-points of its own for the field's response): 56 s on 16 vCPUs (AMD EPYC).", "pydefect, finite-size charge corrections, 16 runs: 2 to 4 s each on 4 vCPUs (AMD EPYC), summing to 39 s.", "Its runs, timed or not, include those on the perfect crystal, and any on an element, but not those behind its hull of competing phases."]}}